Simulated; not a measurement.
{"formula": "Sc5Sn2Si2", "space_group": "Cmce", "property": "plasma frequency and Fermi velocity", "method": {"name": "r²SCAN", "program": "The DFT code and BoltzTraP2 26.3.1", "known_error": "In our tests on 28 metals, its plasma frequencies missed the measured ones by 13% in the median and were mostly too high, most of all in the magnets Fe and FeSn, at 1.7 and 2.6 times the measured."}, "notes": ["BoltzTraP2 interpolated the bands from 265 irreducible k-points. The sums over the Fermi surface are at 300 K, without spin–orbit coupling. The plasma frequency is Drude's, unscreened. All electrons are taken to have one mean free path λ, which isn't calculated. Correlations that make electrons heavier are left out."], "values": {"plasma_frequency_eV": 2.34, "rms_fermi_velocity_1e5_m_per_s": 3.55, "resistivity_times_mean_free_path_1e-16_ohm_m2": 33.2, "lowest_plasma_frequency_eV": 1.55, "highest_plasma_frequency_eV": 2.95, "resistivity_times_mean_free_path_along_best_axis_1e-16_ohm_m2": 22.2, "resistivity_times_mean_free_path_along_worst_axis_1e-16_ohm_m2": 65.4}, "structure": {"cell": {"a": 14.335, "b": 7.375, "c": 7.302}, "sites": [["Sc", "4a", 0, 0, 0], ["Sc", "16g", 0.1249, 0.1715, 0.3281], ["Sn", "8d", 0.2132, 0, 0], ["Si", "8f", 0, 0.1267, 0.6267]], "relaxed_in": "r²SCAN", "starting_structure": "a calculated one from the Alexandria database"}, "ground_state": {"method": "r²SCAN", "program": "dft", "energy_above_hull_meV_per_atom": 21, "magnetic_order": "none"}, "notes_on_the_results": {"notes": ["The plasma frequency is 2.95 eV along c, 2.32 along b and 1.55 along a, with a root mean square of 2.34. On their own k-mesh, these sums have 0.36 states per eV and atom at the Fermi level.", "The resistivity times λ is 22.2 × 10⁻¹⁶ Ω m² along c, 33.4 along b and 65.4 along a, with a harmonic mean of 33.2."]}, "run_times": {"this_property": ["r²SCAN single point with band energies, 5 runs (18 atoms, 128 k-points): from 14 s (bands at 42 k-points) to 43 s (bands at 320 k-points) on 16 vCPUs (AMD EPYC), summing to 2.5 min.", "BoltzTraP2, band interpolation and Boltzmann transport, 3 runs (18 atoms): from 2 s (9 bands, 42 irreducible k-points) to 2 s (10 bands, 265 irreducible k-points) on 4 vCPUs (AMD EPYC), summing to 6 s.", "Together these used 41 vCPU-minutes."]}}